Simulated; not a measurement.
{"formula": "BaMg7Al5", "space_group": "Imm2", "property": "electric field gradients and quadrupole couplings", "method": {"name": "r²SCAN", "program": "dft", "known_error": "In our tests on 74 crystals, 83 quadrupole couplings of various elements lay typically 10% from the measured ones, and within 25% four times in five, though small ones can be far off."}, "notes": ["The gradients are for atoms at rest. Vzz is the tensor's principal value of largest size. A coupling is the size of eQVzz/h, for the isotope's tabulated quadrupole moment Q (Stone, IAEA, INDC(NDS)-0833, 2021). A site's number counts its element's sites in the structure's order."], "caution": "Some of these results are doubtful; see the notes after them.", "values": {"sites": {"Ba": {"Vzz_1e21_V_per_m2": -1.65, "asymmetry": 0.91, "isotope": "137Ba", "quadrupole_coupling_size_MHz": 9.43, "highest_NQR_line_MHz": 5.32}, "Mg1": {"Vzz_1e21_V_per_m2": 0.41, "asymmetry": 0.98, "isotope": "25Mg", "quadrupole_coupling_size_MHz": 1.98, "highest_NQR_line_MHz": 0.524}, "Mg2": {"Vzz_1e21_V_per_m2": -0.19, "asymmetry": 0.68, "isotope": "25Mg", "quadrupole_coupling_size_MHz": 0.921, "highest_NQR_line_MHz": 0.257}, "Mg3": {"Vzz_1e21_V_per_m2": 0.69, "asymmetry": 0.34, "isotope": "25Mg", "quadrupole_coupling_size_MHz": 3.3, "highest_NQR_line_MHz": 0.97}, "Mg4": {"Vzz_1e21_V_per_m2": 0.78, "asymmetry": 0.49, "isotope": "25Mg", "quadrupole_coupling_size_MHz": 3.74, "highest_NQR_line_MHz": 1.07}, "Mg5": {"Vzz_1e21_V_per_m2": 0.32, "asymmetry": 0.58, "isotope": "25Mg", "quadrupole_coupling_size_MHz": 1.56, "highest_NQR_line_MHz": 0.442}, "Al1": {"Vzz_1e21_V_per_m2": -0.59, "asymmetry": 0.53, "Vzz_axis": "along a", "isotope": "27Al", "quadrupole_coupling_size_MHz": 2.08, "highest_NQR_line_MHz": 0.594}, "Al2": {"Vzz_1e21_V_per_m2": -0.41, "asymmetry": 0.57, "Vzz_axis": "at 85° to its shortest bond (to Al)", "isotope": "27Al", "quadrupole_coupling_size_MHz": 1.47, "highest_NQR_line_MHz": 0.416}}}, "structure": {"cell": {"a": 5.663, "b": 10.002, "c": 10.031}, "sites": [["Ba", "2a", 0, 0, 0], ["Mg", "2a", 0, 0, 0.3485], ["Mg", "2a", 0, 0, 0.6427], ["Mg", "2b", 0, 0.5, 0.2704], ["Mg", "4d", 0, 0.2845, 0.497], ["Mg", "4d", 0, 0.3539, 0.9939], ["Al", "2b", 0, 0.5, 0.7217], ["Al", "8e", 0.2493, 0.2542, 0.7466]], "relaxed_in": "r²SCAN", "starting_structure": "a calculated one from the Alexandria database"}, "ground_state": {"method": "r²SCAN", "program": "dft", "energy_above_hull_meV_per_atom": 22, "magnetic_order": "none"}, "notes_on_the_results": {"notes": ["At Al1, a coarser mesh of k-points changes the gradient by 6%.", "At Al2, a coarser mesh of k-points changes the gradient by 24%.", "By Löwdin's projections, Al1's p orbital along the axis of Vzz holds 0.88 electrons, and the two across it 0.88 each on average; Al2's p orbital along the axis of Vzz holds 1.03 electrons, and the two across it 0.95 each on average. These counts move charge from anions to cations, so they compare only between sites with like neighbours, and to about 0.03 electron. In our tests an imbalance of under 0.2 electron followed the gradient poorly.", "At Ba, Mg1, Mg2, Mg3, Mg4 and Mg5, a coarser mesh of k-points may change the gradient by up to a quarter, or by 0.04 × 10²¹ V/m² where it is small.", "Where the asymmetry is near 1, Vzz's sign and axis say little."]}, "run_times": {"this_property": ["r²SCAN single point with electric field gradients, 2 runs (13 atoms): 9 s (320 k-points) and 19 s (768 k-points) on 16 vCPUs (AMD EPYC).", "r²SCAN single point (13 atoms, 320 k-points): 15 s on 16 vCPUs (AMD EPYC).", "Together these used 11 vCPU-minutes."]}}